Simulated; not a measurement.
{"formula": "Rb3BAs2", "space_group": "C2/c", "property": "surface energy and band edges", "of": {"face": "(1 1 0)", "termination": "RbAs, with Rb at 0.69 Å beneath it as cut"}, "method": {"name": "r²SCAN+rVV10 on a slab, with HSE06 for the band edges that are marked so", "program": "dft", "known_error": "In our tests on ten faces, ionisation energies were on average 0.4 eV off in HSE06 and 0.8 in r²SCAN, and up to 1.1 and 1.7 too low (MgO), and seven faces' affinities 0.3 and 0.4 eV off on average, and up to 0.9 and 1.2; the surface energy is untested."}, "notes": ["The band edges are the crystal's own, and leave out the face's states in the gap.", "The slab is bare and stoichiometric. A learned potential (PET-OMat) chose its cut and starting positions, from which r²SCAN+rVV10 relaxed it, with its middle held. A reconstruction may have been missed.", "The remaining notes are on the crystal's structure and ground state.", "The gap in r²SCAN+rVV10 is typically 20 to 30% too narrow, by our tests."], "structure": {"cell": {"a": 9.693, "b": 9.356, "c": 9.621, "beta": 111.25}, "sites": [["Rb", "4e", 0, 0.1502, 0.25], ["Rb", "8f", 0.2058, 0.447, 0.9833], ["B", "4e", 0, 0.7833, 0.25], ["As", "8f", 0.126, 0.2201, 0.6421]], "relaxed_in": "r²SCAN+rVV10", "starting_structure": "a calculated one from the Materials Project", "slab": {"atoms": 36, "thickness_A": 19.5, "surface_cell": {"a": 6.74, "b": 9.62, "gamma": 74.9}}}, "values": {"surface_energy_J_per_m2": 0.3, "ionisation_energy_eV": 3.02, "electron_affinity_eV": 1.22, "ionisation_energy_hse06_eV": 3.2, "electron_affinity_hse06_eV": 1.08, "gap_at_face_eV": 1.64, "filled_surface_states_above_valence_top_eV": 0.17, "tensile_surface_stress_averaged_over_directions_N_per_m": 0.1, "outer_atoms_move_out_from_slab_middle_A": {"As": -0.3, "Rb": 0.09}}, "ground_state": {"method": "r²SCAN+rVV10", "program": "dft", "energy_above_hull_meV_per_atom": 0, "magnetic_order": "none"}, "notes_on_the_results": {"notes": ["The cut breaks 12.8 Rb–As (3.60 to 3.75 Å) and 3.2 Rb–B (3.23 Å) bonds per nm², besides 4.8 Rb–Rb (3.77 to 4.23 Å) contacts, for the two new faces together."]}, "run_times": {"this_property": ["The learned potential PET-OMat, first guess at the structure, which DFT may not use (12 atoms): 9 s on 4 vCPUs (AMD EPYC).", "The learned potential PET-OMat, screening and relaxations of candidate slabs, 3 runs (at most 128 atoms): from 36 s (1 face) to 6.7 min (16 faces) on 16 vCPUs (AMD EPYC), summing to 8.1 min.", "r²SCAN+rVV10 relaxation in a fixed cell, 7 runs (cell with vacuum): from 12 s (24 atoms, 6 k-points, 5 steps) to 31 s (36 atoms, 6 k-points, 4 steps) on 16 vCPUs, summing to 2.4 min.", "r²SCAN+rVV10 single point, 8 runs (cell with vacuum): from 5 s (24 atoms, 4 k-points) to 46 s (36 atoms, 9 k-points) on 16 vCPUs, summing to 2.4 min.", "r²SCAN+rVV10 single point, 5 runs: from 9 s (12 atoms, 3×3×3 k-mesh) to 34 s (24 atoms, 4 k-points, cell with vacuum) on 4 vCPUs (Intel Xeon), summing to 1.7 min.", "r²SCAN+rVV10 single point with band energies, 3 runs (36 atoms, cell with vacuum): from 23 s (6 k-points, bands at 17 k-points) to 80 s (9 k-points, bands at 17 k-points) on 16 vCPUs (AMD EPYC), summing to 2.1 min.", "r²SCAN+rVV10 single point with band energies, 2 runs (12 atoms, bands at 1 k-point): 11 s (18 k-points) and 14 s (30 k-points) on 4 vCPUs (Intel Xeon).", "HSE06 single point with band energies (12 atoms, 30 k-points, bands at 4 k-points): 11 s on 16 vCPUs (AMD EPYC).", "HSE06 single point, 3 runs (24 atoms, 4 k-points, cell with vacuum): 16 to 20 s each on 16 vCPUs (AMD EPYC), summing to 53 s.", "Together these used 4.4 vCPU-hours.", "These runs were for 4 cuts of its faces together."]}}